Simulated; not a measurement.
{"formula": "Mo2Ga2C", "space_group": "P6_3/mmc", "property": "shifts of the vibrations at Γ with pressure", "method": {"name": "harmonic modes at Γ, from force constants by perturbation theory in r²SCAN, in cells with 2% less and more volume, with the shape and atoms relaxed", "program": "The DFT code, with our own scripts for the modes and their slopes", "known_error": "In our only test on a metal, Sb, the slope was nearly twice the measured one, while in 14 insulators without moments, half of 62 measured slopes, all under 10 cm⁻¹ per GPa, were met within 0.4."}, "notes": ["A Grüneisen parameter is −d ln ν/d ln V, and a slope is that times the frequency over the bulk modulus, both at zero pressure and 0 K.", "Under 50 cm⁻¹ neither a Grüneisen parameter nor a slope counts as a value, since a small error in the forces can change them much.", "In our tests, two codes' Grüneisen parameters differed by up to 0.15 for lines above 170 cm⁻¹, and mostly by up to 0.4 for those from 90 to 150, and none under 90 was compared. For a line near 90 cm⁻¹ that pressure softens fast, they were −5.9 and −4.4.", "The k-points can move a metal's low modes far: in our tests a denser mesh raised one by half in one metal, and made a large imaginary one real in another."], "caution": "Some of these results are doubtful; see the notes after them.", "structure": {"cell": {"a": 3.048, "c": 17.96}, "sites": [["Mo", "4f", "1/3", "2/3", 0.0652], ["Ga", "4f", "1/3", "2/3", 0.6817], ["C", "2a", 0, 0, 0]], "relaxed_in": "r²SCAN", "starting_structure": "a calculated one from the Materials Cloud three-dimensional crystals database, as copied in the data set Massive Atomic Diversity"}, "values": {"highest_mode_slope_cm-1_per_GPa": 4.8, "highest_mode_gruneisen_parameter": 1.3, "least_gruneisen_parameter_of_modes_from_50_cm-1": 0.32, "modes": [{"frequency_cm-1": 47, "symmetry": "E2u", "allowed_in": "neither Raman nor infrared", "gruneisen_parameter": null, "slope_cm-1_per_GPa": null, "kinetic_energy_and_motion": "Mo 65%, Ga 31%"}, {"frequency_cm-1": 72, "symmetry": "E2g", "allowed_in": "Raman", "gruneisen_parameter": 1.8, "slope_cm-1_per_GPa": 0.8, "kinetic_energy_and_motion": "Ga 99%"}, {"frequency_cm-1": 79, "symmetry": "E1g", "allowed_in": "Raman", "gruneisen_parameter": 0.5, "slope_cm-1_per_GPa": 0.2, "kinetic_energy_and_motion": "Ga 100%"}, {"frequency_cm-1": 93, "symmetry": "E2u", "allowed_in": "neither Raman nor infrared", "gruneisen_parameter": 1.4, "slope_cm-1_per_GPa": 0.8, "kinetic_energy_and_motion": "Ga 69%, Mo 30%"}, {"frequency_cm-1": 96, "symmetry": "E1u", "allowed_in": "infrared", "gruneisen_parameter": 1.9, "slope_cm-1_per_GPa": 1.1, "kinetic_energy_and_motion": "Ga 59%, Mo 39%"}, {"frequency_cm-1": 109, "symmetry": "B2u", "allowed_in": "neither Raman nor infrared", "gruneisen_parameter": 2.1, "slope_cm-1_per_GPa": 1.4, "kinetic_energy_and_motion": "Mo 83%"}, {"frequency_cm-1": 141, "symmetry": "B1g", "allowed_in": "neither Raman nor infrared", "gruneisen_parameter": 1.1, "slope_cm-1_per_GPa": 0.9, "kinetic_energy_and_motion": "Ga 90%"}, {"frequency_cm-1": 185, "symmetry": "E2g", "allowed_in": "Raman", "gruneisen_parameter": 0.54, "slope_cm-1_per_GPa": 0.6, "kinetic_energy_and_motion": "Mo 99%"}, {"frequency_cm-1": 185, "symmetry": "E1g", "allowed_in": "Raman", "gruneisen_parameter": 0.57, "slope_cm-1_per_GPa": 0.6, "kinetic_energy_and_motion": "Mo 100%"}, {"frequency_cm-1": 207, "symmetry": "A2u", "allowed_in": "infrared", "gruneisen_parameter": 1.85, "slope_cm-1_per_GPa": 2.3, "kinetic_energy_and_motion": "Ga 59%, Mo 39%"}, {"frequency_cm-1": 242, "symmetry": "A1g", "allowed_in": "Raman", "gruneisen_parameter": 0.95, "slope_cm-1_per_GPa": 1.4, "kinetic_energy_and_motion": "Ga 50%, Mo 50%"}, {"frequency_cm-1": 289, "symmetry": "B1g", "allowed_in": "neither Raman nor infrared", "gruneisen_parameter": 0.32, "slope_cm-1_per_GPa": 0.6, "kinetic_energy_and_motion": "Mo 90%"}, {"frequency_cm-1": 298, "symmetry": "B2u", "allowed_in": "neither Raman nor infrared", "gruneisen_parameter": 1.94, "slope_cm-1_per_GPa": 3.5, "kinetic_energy_and_motion": "Ga 88%"}, {"frequency_cm-1": 319, "symmetry": "A1g", "allowed_in": "Raman", "gruneisen_parameter": 1.22, "slope_cm-1_per_GPa": 2.4, "kinetic_energy_and_motion": "Mo 50%, Ga 50%"}, {"frequency_cm-1": 583, "symmetry": "E1u", "allowed_in": "infrared", "gruneisen_parameter": 0.82, "slope_cm-1_per_GPa": 2.9, "kinetic_energy_and_motion": "C 95%; stretches Mo–C"}, {"frequency_cm-1": 583, "symmetry": "E2u", "allowed_in": "neither Raman nor infrared", "gruneisen_parameter": 0.81, "slope_cm-1_per_GPa": 2.9, "kinetic_energy_and_motion": "C 95%; stretches Mo–C"}, {"frequency_cm-1": 619, "symmetry": "A2u", "allowed_in": "infrared", "gruneisen_parameter": 1.33, "slope_cm-1_per_GPa": 5.0, "kinetic_energy_and_motion": "C 95%; stretches Mo–C"}, {"frequency_cm-1": 621, "symmetry": "B2u", "allowed_in": "neither Raman nor infrared", "gruneisen_parameter": 1.3, "slope_cm-1_per_GPa": 4.8, "kinetic_energy_and_motion": "C 94%; stretches Mo–C"}], "bulk_modulus_GPa": 166, "percent_change_of_axes_for_1_percent_of_volume": {"a": 0.4, "c": 0.21}}, "measured": ["Measured: bulk modulus 139 GPa (synchrotron X-ray diffraction in a diamond anvil cell)."], "ground_state": {"method": "r²SCAN", "program": "dft", "energy_above_hull_meV_per_atom": 22, "magnetic_order": "none"}, "notes_on_the_results": {"notes": ["If it's really a metal, free electrons largely hide the infrared lines.", "A separate calculation of its harmonic spectrum, by frozen waves, found no imaginary mode at its own wavevectors."]}, "run_times": {"this_property": ["r²SCAN relaxation in a fixed cell, 5 runs (10 atoms, 768 k-points): from 6 s (1 step) to 13 s (2 steps) on 16 vCPUs (AMD EPYC), summing to 48 s.", "r²SCAN DFPT Γ-point phonons with their ground state, 3 runs (10 atoms, 768 k-points): 4.7 to 5.3 min each on 16 vCPUs (AMD EPYC), summing to 15 min.", "Together these used 4.2 vCPU-hours."]}}